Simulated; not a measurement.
{"series": "The ions of OsOFₙ, in the gas", "what_changes": "the number of F ligands, n", "about": "These values are gathered from the members' own records, and the series may have further members that aren't given here. A pair of members is compared in the methods that have both. The methods disagree on it if two put it in opposite orders, each by more than any stated margin, and it's otherwise too close to tell if one is within that margin. Signs are counted likewise. A percentage is null where the mean size is within the margin. Agreement between methods doesn't show that they're right.", "quantities": [{"quantity": "the vertical ionisation energy, in eV", "methods_and_checks": ["Single points in PySCF, in a triple-zeta basis with diffuse functions (quadruple zeta for CCSD(T)), on ωB97X-D3(BJ) structures, with a shared spin–orbit shift and, unless the value is vertical, zero-point energy. A member may never have been made. The check that follows covers only the members that are marked as within it. On 24 measured vertical ionisation energies of transition metals' compounds (d⁰ and d¹⁰ halides and oxides, metallocenes and two carbonyls), ωB97M-V is off by a mean of 0.22 eV (2.3%), which passes the limit of 5% that was set beforehand, as do its trends."], "members": [{"member": "OsO", "note": "It's within the check. The methods disagree on the spin of OsO: the triplet is lower in B2GP-PLYP-D3(BJ), by up to 0.03 eV. The relaxed OsO is taken as the singlet in every method. The methods disagree on the spin of OsO: the quintet is lower in PBE0-D3(BJ) and r²SCAN-D4, by up to 0.13 eV. The relaxed OsO is taken as the singlet in every method. Its own record has more doubts."}, {"member": "OsOF", "note": "In ωB97M-V, OsOF⁺ at the neutral's structure is a mixture of spins (⟨S²⟩ is 0.47, against 0.00 for a pure singlet), and no energy is corrected for that.", "ωB97M-V": 9.58, "PBE0-D3(BJ)": 9.5, "r²SCAN-D4": 9.25, "B2GP-PLYP-D3(BJ)": 9.39, "CCSD(T)": 9.43}, {"member": "OsOF2", "ωB97M-V": 10.13, "PBE0-D3(BJ)": 10.01, "r²SCAN-D4": 9.71, "B2GP-PLYP-D3(BJ)": 10.09, "CCSD(T)": 10.04}, {"member": "OsOF3", "note": "In the reference determinant of B2GP-PLYP-D3(BJ), OsOF3⁺ at the neutral's structure is a mixture of spins (⟨S²⟩ is 2.34, against 2.00 for a pure triplet), which makes B2GP-PLYP-D3(BJ) less sure.", "ωB97M-V": 11.52, "PBE0-D3(BJ)": 11.28, "r²SCAN-D4": 11.0, "B2GP-PLYP-D3(BJ)": 11.65, "CCSD(T)": 11.37}, {"member": "OsOF4", "ωB97M-V": 11.53, "PBE0-D3(BJ)": 11.23, "r²SCAN-D4": 10.69, "B2GP-PLYP-D3(BJ)": 11.12, "CCSD(T)": 11.31}]}, {"quantity": "the adiabatic ionisation energy, in eV", "methods_and_checks": ["Single points in PySCF, in a triple-zeta basis with diffuse functions (quadruple zeta for CCSD(T)), on ωB97X-D3(BJ) structures, with a shared spin–orbit shift and, unless the value is vertical, zero-point energy. A member may never have been made. Each ion has the lowest form that any start reached. Other isomers weren't searched for, and may lie lower. The check that follows covers only the members that are marked as within it. On 23 measured adiabatic ionisation energies of transition metals' compounds (small oxides, carbonyls, Cp compounds and three monofluorides), ωB97M-V is off by a mean of 0.22 eV (2.9%), which passes the limit of 5% that was set beforehand, as do its trends."], "members": [{"member": "OsO", "note": "The methods disagree on the spin of OsO: the triplet is lower in B2GP-PLYP-D3(BJ), by up to 0.03 eV. The relaxed OsO is taken as the singlet in every method. The methods disagree on the spin of OsO: the quintet is lower in PBE0-D3(BJ) and r²SCAN-D4, by up to 0.13 eV. The relaxed OsO is taken as the singlet in every method. Its own record has more doubts.", "ωB97M-V": 8.88, "PBE0-D3(BJ)": 8.65, "r²SCAN-D4": 8.79, "B2GP-PLYP-D3(BJ)": 8.86, "CCSD(T)": 8.84}, {"member": "OsOF", "note": "The methods disagree on the spin of OsOF⁺: the triplet is lower in PBE0-D3(BJ) and r²SCAN-D4, by up to 0.13 eV. The relaxed OsOF⁺ is taken as the singlet in every method. In ωB97M-V, OsOF⁺ is a mixture of spins (⟨S²⟩ is 0.50, against 0.00 for a pure singlet), and no energy is corrected for that.", "ωB97M-V": 9.62, "PBE0-D3(BJ)": 9.53, "r²SCAN-D4": 9.3, "B2GP-PLYP-D3(BJ)": 9.5, "CCSD(T)": 9.55}, {"member": "OsOF2", "ωB97M-V": 9.94, "PBE0-D3(BJ)": 9.8, "r²SCAN-D4": 9.54, "B2GP-PLYP-D3(BJ)": 9.91, "CCSD(T)": 9.9}, {"member": "OsOF3", "ωB97M-V": 10.66, "PBE0-D3(BJ)": 10.47, "r²SCAN-D4": 10.33, "B2GP-PLYP-D3(BJ)": 10.48, "CCSD(T)": 10.7}, {"member": "OsOF4", "ωB97M-V": 11.2, "PBE0-D3(BJ)": 10.89, "r²SCAN-D4": 10.46, "B2GP-PLYP-D3(BJ)": 10.87, "CCSD(T)": 11.07}], "agreement": {"margin": 0.05, "all methods": {"on_each_member's_sign": {"agree": 5, "disagree": 0}, "on_each_pair's_order": {"agree": 10, "disagree": 0}}, "PBE0-D3(BJ) against ωB97M-V": {"on_each_member's_sign": {"agree": 5, "disagree": 0}, "on_each_pair's_order": {"agree": 10, "disagree": 0}, "mean_difference": -0.192, "mean_absolute_difference_as_percent_of_the_mean_size": 1.9, "mean_absolute_difference_in_changes_between_members_as_percent_of_their_mean_size": 9.3}, "r²SCAN-D4 against ωB97M-V": {"on_each_member's_sign": {"agree": 5, "disagree": 0}, "on_each_pair's_order": {"agree": 10, "disagree": 0}, "mean_difference": -0.376, "mean_absolute_difference_as_percent_of_the_mean_size": 3.7, "mean_absolute_difference_in_changes_between_members_as_percent_of_their_mean_size": 24.3}, "B2GP-PLYP-D3(BJ) against ωB97M-V": {"on_each_member's_sign": {"agree": 5, "disagree": 0}, "on_each_pair's_order": {"agree": 10, "disagree": 0}, "mean_difference": -0.136, "mean_absolute_difference_as_percent_of_the_mean_size": 1.4, "mean_absolute_difference_in_changes_between_members_as_percent_of_their_mean_size": 13.6}, "CCSD(T) against ωB97M-V": {"on_each_member's_sign": {"agree": 5, "disagree": 0}, "on_each_pair's_order": {"agree": 10, "disagree": 0}, "mean_difference": -0.048, "mean_absolute_difference_as_percent_of_the_mean_size": 0.6, "mean_absolute_difference_in_changes_between_members_as_percent_of_their_mean_size": 6.5}}}, {"quantity": "the adiabatic electron affinity, in eV", "methods_and_checks": ["Single points in PySCF, in a triple-zeta basis with diffuse functions (quadruple zeta for CCSD(T)), on ωB97X-D3(BJ) structures, with a shared spin–orbit shift and, unless the value is vertical, zero-point energy. A member may never have been made. Each ion has the lowest form that any start reached. Other isomers weren't searched for, and may lie lower. The check that follows covers only the members that are marked as within it. On 36 measured adiabatic electron affinities of transition metals' compounds (mostly oxides and carbonyls, with only two halides), ωB97M-V is off by a mean of 0.20 eV (9.8%), which passes the limit of 12% that was set beforehand, as do its trends."], "members": [{"member": "OsO", "note": "The methods disagree on the spin of OsO: the triplet is lower in B2GP-PLYP-D3(BJ), by up to 0.03 eV. The relaxed OsO is taken as the singlet in every method. The methods disagree on the spin of OsO: the quintet is lower in PBE0-D3(BJ) and r²SCAN-D4, by up to 0.13 eV. The relaxed OsO is taken as the singlet in every method. Its own record has more doubts."}, {"member": "OsOF", "ωB97M-V": 2.61, "PBE0-D3(BJ)": 2.67, "r²SCAN-D4": 2.8, "B2GP-PLYP-D3(BJ)": 2.75, "CCSD(T)": 2.89}, {"member": "OsOF2", "ωB97M-V": 2.32, "PBE0-D3(BJ)": 2.27, "r²SCAN-D4": 2.26, "B2GP-PLYP-D3(BJ)": 2.21, "CCSD(T)": 2.32}, {"member": "OsOF3", "ωB97M-V": 3.52, "PBE0-D3(BJ)": 3.29, "r²SCAN-D4": 3.02, "B2GP-PLYP-D3(BJ)": 3.48, "CCSD(T)": 3.57}, {"member": "OsOF4", "ωB97M-V": 3.48, "PBE0-D3(BJ)": 3.28, "r²SCAN-D4": 3.01, "B2GP-PLYP-D3(BJ)": 3.26, "CCSD(T)": 3.4}]}, {"quantity": "the peak of the total cross section for ionisation by electrons, in Å²", "methods_and_checks": ["The binary-encounter-Bethe (BEB) model, on PySCF's Hartree–Fock orbitals with its threshold moved to DFT's ionisation energy, or on G₀W₀'s levels from ωB97X-D3(BJ). Both have core potentials beyond Ne. On 1 measured peak cross section of a transition metal's compound, BEB on Hartree–Fock's levels is off by 0.30 Å² (2.0%), but that is too few to judge."], "members": [{"member": "OsO", "note": "The methods disagree on the spin of OsO: the triplet is lower in B2GP-PLYP-D3(BJ), by up to 0.03 eV. The relaxed OsO is taken as the singlet in every method. The methods disagree on the spin of OsO: the quintet is lower in PBE0-D3(BJ) and r²SCAN-D4, by up to 0.13 eV. The relaxed OsO is taken as the singlet in every method. Its own record has more doubts.", "BEB on Hartree–Fock's levels": 6.92, "BEB on G₀W₀'s levels": 8.25}, {"member": "OsOF", "BEB on Hartree–Fock's levels": 7.06, "BEB on G₀W₀'s levels": 8.53}, {"member": "OsOF2", "BEB on Hartree–Fock's levels": 7.5, "BEB on G₀W₀'s levels": 8.98}, {"member": "OsOF3", "BEB on Hartree–Fock's levels": 7.71, "BEB on G₀W₀'s levels": 9.57}, {"member": "OsOF4", "BEB on Hartree–Fock's levels": 8.5, "BEB on G₀W₀'s levels": 10.6}], "agreement": {"BEB on G₀W₀'s levels against BEB on Hartree–Fock's levels": {"on_each_member's_sign": {"agree": 5, "disagree": 0}, "on_each_pair's_order": {"agree": 10, "disagree": 0}, "mean_difference": 1.65, "mean_absolute_difference_as_percent_of_the_mean_size": 21.9, "mean_absolute_difference_in_changes_between_members_as_percent_of_their_mean_size": 50.7}}}, {"quantity": "the mean static electronic polarisability, in Å³", "methods_and_checks": ["ωB97M-V without its VV10 term, in PySCF, with all electrons in x2c-TZVPPall and diffuse functions. The polarisability is the electronic part alone, from the dipole in small static fields. The check that follows covers only the members that are marked as within it. On 16 measured polarisabilities (of hydrides, halides, three metallocenes and OsO4), ωB97M-V is off by a mean of 0.31 Å³ (3.6%), which passes the limit of 6% that was set beforehand, as do its trends."], "members": [{"member": "OsO", "note": "It's within the check. The methods disagree on the spin of OsO: the triplet is lower in B2GP-PLYP-D3(BJ), by up to 0.03 eV. The relaxed OsO is taken as the singlet in every method. The methods disagree on the spin of OsO: the quintet is lower in PBE0-D3(BJ) and r²SCAN-D4, by up to 0.13 eV. The relaxed OsO is taken as the singlet in every method. Its own record has more doubts.", "ωB97M-V": 7.82}, {"member": "OsOF", "ωB97M-V": 5.87}, {"member": "OsOF2", "ωB97M-V": 5.9}, {"member": "OsOF3", "ωB97M-V": 6.39}, {"member": "OsOF4", "ωB97M-V": 6.58}]}]}